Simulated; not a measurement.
{"formula": "Nb3SeBr4Cl3", "space_group": "P3m1", "property": "band gap", "method": {"name": "HSE06, without phonons or spin–orbit coupling, but for the values that name the coupling", "program": "dft", "known_error": "We have no test on such crystals, and in our tests on other compounds of early transition metals HSE06 was usually wider than the measured gap, mostly an edge of absorption, by 0.4 to 1.0 eV."}, "values": {"band_gap_eV": 1.65, "gap_type": "direct", "valence_top_at": "M", "conduction_bottom_at": "M", "least_direct_gap_eV": 1.65, "band_gap_with_spin_orbit_eV": 1.65}, "structure": {"cell": {"a": 7.044, "c": 6.299}, "sites": [["Nb", "3d", 0.1354, 0.8646, 0], ["Se", "1a", 0, 0, 0.3005], ["Br", "1b", "1/3", "2/3", 0.7678], ["Br", "3d", 0.5019, 0.4981, 0.2288], ["Cl", "3d", 0.8349, 0.1651, 0.7537]], "relaxed_in": "r²SCAN+rVV10", "starting_structure": "a calculated one, made by putting other elements into a structure from the Materials Project or the Crystallography Open Database and relaxing it with the learned potential PET-OMat"}, "ground_state": {"method": "r²SCAN+rVV10", "program": "dft", "energy_above_hull_meV_per_atom": 0, "band_gap_eV": 0.98, "magnetic_order": "none"}, "notes_on_the_results": {"notes": ["Spin–orbit coupling doesn't change the gap in r²SCAN on this structure, and so is taken not to change HSE06's."]}, "run_times": {"this_property": ["HSE06 single point with band energies (11 atoms, 80 k-points, bands at 4 k-points): 51 s on 16 vCPUs (Intel Xeon).", "r²SCAN single point, 2 runs (11 atoms): 10 s (48 k-points) and 18 s (162 k-points) on 4 vCPUs (Intel Xeon).", "r²SCAN single point with band energies, 2 runs (11 atoms, 48 k-points): 21 s (bands at 31 k-points) and 25 s (bands at 56 k-points) on 4 vCPUs (Intel Xeon).", "r²SCAN+SOC single point with band energies (11 atoms, 48 k-points, with a search for the band edges over many further k-points): 39 s on 16 vCPUs (Intel Xeon).", "Together these used 29 vCPU-minutes.", "Of these, the runs added for a study of the band edges with spin–orbit coupling (methods run: r²SCAN, r²SCAN+SOC) used 15 vCPU-minutes.", "A calculation may also rest on runs that weren't added for it."]}}